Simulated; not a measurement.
{"formula": "MoSi2", "space_group": "I4/mmm", "property": "relaxed structure and formation energy", "method": {"name": "r²SCAN", "program": "dft", "known_error": "On alloys and other crystals with few anions or none in our tests, it missed measured formation enthalpies by 0.05 eV per atom and volumes by 1.5% on average."}, "notes": ["A learned potential took the relaxation's first steps, and DFT finished it. No distortion of lower symmetry was looked for, except any that an order of spins or orbitals brings, so the crystal may be unstable against one.", "The hull is built from a list of measured and predicted phases of these elements, in the same method. Most of those were relaxed by a learned potential and then loosely by DFT, which in a few left the potential's cell as it was.", "In our tests the cohesive energies of 22 transition metals missed by 0.4 eV per atom on average, and a compound carries its elements' errors in proportion.", "The states at the Fermi level are averaged over about 0.1 eV.", "The formation energy is relative to bcc Mo and diamond Si."], "structure": {"cell": {"a": 3.202, "c": 7.819}, "sites": [["Mo", "2a", 0, 0, 0], ["Si", "4e", 0, 0, 0.3353]], "relaxed_in": "r²SCAN", "before_relaxation": {"source": "a measured one from the Crystallography Open Database", "space_group": "I4/mmm", "cell": {"a": 3.2, "c": 7.861}, "sites": [["Mo", "2a", 0, 0, 0], ["Si", "4e", 0, 0, 0.333]]}}, "values": {"formation_energy_eV_per_atom": -0.471, "energy_above_hull_meV_per_atom": 0, "cohesive_energy_eV_per_atom": 5.46, "band_gap_eV": 0.0, "states_at_fermi_level_per_eV_per_atom": 0.07, "unenhanced_sommerfeld_coefficient_mJ_per_K2_per_mol_of_atoms": 0.16, "density_g_per_cm3": 6.3, "volume_Å3_per_atom": 13.36, "magnetic_order": "none", "dimensions_of_bonding": 3, "is_polar": false, "nearest_neighbours_Å": {"Si–Si": 2.58, "Mo–Si": 2.6}, "neighbours": {"Mo": "10 Si (8 at 2.60 and 2 at 2.62 Å) and 4 Mo at 3.20 Å", "Si": "5 Si (1 at 2.58 and 4 at 2.63 Å) and 5 Mo (4 at 2.60 and 1 at 2.62 Å)"}, "lowest_mixture_of_other_formulas": [{"formula": "Mo3Si4", "space_group": "I4/mmm", "share_of_atoms": 0.778, "formation_energy_eV_per_atom": -0.414, "structure_is_from": "Alexandria"}, {"formula": "Si", "share_of_atoms": 0.222}], "energy_above_that_mixture_meV_per_atom": -149}, "measured": ["Measured at an unlisted temperature: a = 3.200 Å and c = 7.861 Å (Zeitschrift für Physikalische Chemie (Leipzig) 128, 39, 1927; COD 1010282). Cells that old were often given in kX units, and so may be 0.2% too short. The relaxed volume is 0.4% smaller. In the measured cell, the relaxed fractional coordinates put every atom within 0.02 Å of its measured place.", "The measured enthalpy of formation is −0.474 ± 0.016 eV per atom, at 298 K, by combustion calorimetry, taken here to be of the form with space group I4/mmm (quoted by Czerny et al., Advanced Engineering Materials, 2024).", "The measured isotropic Young's modulus is 440 GPa, at room temperature (quoted by Vásquez et al., Materials, 2026).", "The measured linear thermal expansion is 7.42 × 10⁻⁶/K, from room temperature to 473 K, on a polycrystal (Bose and Hecht, Journal of Materials Science, 1992).", "The measured elastic constants are C₁₁ = 417 GPa, C₁₂ = 104.2 GPa, C₁₃ = 83.8 GPa, C₃₃ = 514.5 GPa, C₄₄ = 204.2 GPa and C₆₆ = 193.6 GPa, on a single crystal (quoted by Friák et al., Nanomaterials, 2018).", "A measured enthalpy of formation is usually for about 298 K, and from the elements in their standard states. It includes zero-point motion and the heat that the compound and its elements take up from 0 K, which a calculated formation energy leaves out.", "Measured: Sommerfeld coefficient 0.19 mJ/(K²·mol of atoms) (low-temperature specific heat).", "Measured: density 6.24 g/cm³ (C11, tetragonal, X-ray).", "Measured: density 6310 kg/m³ (294 K).", "Measured: density 6.24 g/cm³ (tetragonal, X-ray density).", "Measured: formation enthalpy -131 kJ/mol (298 K, thermochemical tables).", "Measured: formation enthalpy -31.48 kcal/mol (298 K).", "Measured: formation enthalpy -131.9 kJ/mol (298 K).", "Measured: volume 13.42 Å³/atom (diffraction)."], "notes_on_the_results": {"notes": ["Another structure of this formula, one built by analogy with a form of MoGe₂, in space group Pnma, lies 8 meV per atom above the crystal.", "The relaxed crystal is itself among the listed phases, one from the Materials Project, and the Materials Project or the COD lists a sample in its space group.", "No lower state came from starting with parallel spins.", "Its electrons could fill whole bands, but these overlap the next by at least 1.01 eV."]}, "run_times": {"relaxation_and_ground_state": ["r²SCAN single point, 4 runs (3 atoms): from 1 s (864 k-points, light settings) to 5 s (864 k-points, spin-polarised, light settings) on 4 vCPUs (AMD EPYC), summing to 11 s.", "r²SCAN relaxation (3 atoms, 972 k-points, 6 steps): 6 s on 4 vCPUs (AMD EPYC).", "r²SCAN relaxation (3 atoms, 5,400 k-points, 5 steps): 11 s on 16 vCPUs (AMD EPYC).", "r²SCAN single point with band energies (3 atoms, 1,125 k-points, bands at 399 k-points): 4 s on 4 vCPUs (AMD EPYC).", "Together these used 4.3 vCPU-minutes."]}}